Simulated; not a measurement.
{"formula": "Ba2NpSnS6", "space_group": "P2_1/c", "property": "electric field gradients and quadrupole couplings", "method": {"name": "r²SCAN+rVV10", "program": "dft", "known_error": "In our tests on 74 crystals, none a known magnet or with a U, 83 quadrupole couplings lay typically 10% from the measured ones, but small ones can be far off, and in four salts with nearly degenerate d orbitals Fe's Mössbauer splittings were mostly 1.6 to 3 times too large."}, "notes": ["The gradients are for atoms at rest. Vzz is the tensor's principal value of largest size. A coupling is the size of eQVzz/h, for the isotope's tabulated quadrupole moment Q (Stone, IAEA, INDC(NDS)-0833, 2021). A site's number counts its element's sites in the structure's order.", "Spin–orbit coupling is left out, which can move the gradients at and beside Np and Sn. In our tests it moved some heavy elements' by next to nothing, and Bi's in Bi₂Se₃ by over half.", "The gradients are those of the magnetic state, whose order, uneven filling of the orbitals or slight distortion can give a site a gradient or an asymmetry that the structure's symmetry forbids. Where it makes a site's atoms differ, the largest is given. An NQR line leaves out the hyperfine field of that order, which would split it.", "The remaining notes are on the crystal's structure and ground state.", "A partly filled 5f shell has several states in r²SCAN, and a calculation can end in one that is up to 0.1 eV per atom above the lowest, with another gap and another ranking of the magnetic orders.", "The ground state's moments on neptunium are the spins alone, without the orbital moments that spin–orbit coupling brings. The real moments on neptunium, and their order, may be quite different, or they may vanish.", "r²SCAN puts the filled 5f levels of neptunium too high and the empty ones too low, so the real gap may be much wider than r²SCAN's.", "r²SCAN+rVV10 can choose the wrong magnetic order, or give one to a crystal that really has none."], "caution": "Some of these results are doubtful; see the notes after them.", "structure": {"cell": {"a": 7.101, "b": 7.247, "c": 12.361, "beta": 124.75}, "sites": [["Ba", "4e", 0.2664, 0.0584, 0.7517], ["Np", "2a", 0, 0, 0], ["Sn", "2d", 0.5, 0, 0.5], ["S", "4e", 0.179, 0.0074, 0.2552], ["S", "4e", 0.2485, 0.6992, 0.0394], ["S", "4e", 0.3402, 0.2093, 0.0386]], "relaxed_in": "r²SCAN+rVV10", "starting_structure": "a calculated one from the Alexandria database"}, "values": {"sites": {"Ba": {"Vzz_1e21_V_per_m2": -4.32, "asymmetry": 0.85, "isotope": "137Ba", "quadrupole_coupling_size_MHz": 24.6, "highest_NQR_line_MHz": 13.7}, "Np": {"Vzz_1e21_V_per_m2": null}, "Sn": {"Vzz_1e21_V_per_m2": 1.05, "asymmetry": 0.96}, "S1": {"Vzz_1e21_V_per_m2": 8.44, "asymmetry": 0.06, "Vzz_axis": "towards a neighbouring Sn", "isotope": "33S", "quadrupole_coupling_size_MHz": 14.2, "highest_NQR_line_MHz": 7.09}, "S2": {"Vzz_1e21_V_per_m2": 8.66, "asymmetry": 0.16, "Vzz_axis": "towards a neighbouring Sn", "isotope": "33S", "quadrupole_coupling_size_MHz": 14.5, "highest_NQR_line_MHz": 7.3}, "S3": {"Vzz_1e21_V_per_m2": 8.24, "asymmetry": 0.18, "Vzz_axis": "towards a neighbouring Sn", "isotope": "33S", "quadrupole_coupling_size_MHz": 13.8, "highest_NQR_line_MHz": 6.95}}}, "ground_state": {"method": "r²SCAN+rVV10", "program": "dft", "energy_above_hull_meV_per_atom": 37, "magnetic_order": "ferromagnetic"}, "notes_on_the_results": {"notes": ["In 10²¹ V/m², Vzz comes out as +2.69 (asymmetry 0.23) at Np. That isn't given as a value, since the f shell may be partly filled, and this calculation can't be relied on for which of its orbitals are filled.", "By Löwdin's projections, S1's p orbital along the axis of Vzz holds 1.39 electrons, and the two across it 1.64 each on average; S2's p orbital along the axis of Vzz holds 1.39 electrons, and the two across it 1.64 each on average; S3's p orbital along the axis of Vzz holds 1.39 electrons, and the two across it 1.64 each on average. These counts move charge from anions to cations, so they compare only between sites with like neighbours, and to about 0.03 electron. In our tests such counts followed large changes of a gradient, but not always those of about 10%.", "Where the asymmetry is near 1, Vzz's sign and axis say little."]}, "run_times": {"this_property": ["r²SCAN+rVV10 single point with electric field gradients (20 atoms, 96 k-points, spin-polarised): 9.7 min on 16 vCPUs (Intel Xeon).", "r²SCAN+rVV10 single point (20 atoms, 96 k-points, spin-polarised): 5.3 min on 16 vCPUs (AMD EPYC).", "Together these used 4.0 vCPU-hours."]}}